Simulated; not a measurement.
{"formula": "NaPr(SeO4)2", "space_group": "P-1", "property": "point defect", "of": {"defect": "V on Pr's site"}, "method": {"name": "r²SCAN supercell at one k-point, searched from several starting structures in PBEsol, corrected for its size, and set against HSE06's band edges", "program": "VASP 6.6.1, with our DFT code for the band edges and the permittivity, and pydefect 0.10.1 for the correction", "known_error": "Twenty-nine levels of Ti to Cu, nearly all in tetrahedral semiconductors, were 0.2 eV from measured ones on average, but both in gaps of over 3.5 eV were 0.8 too high; formation energies were 0.5 eV off for Schottky and Frenkel pairs, nearly all in halides, and a like calculation of neutral oxygen vacancies was 0.8 eV off."}, "notes": ["Charges from +3 to −4 were calculated, in a supercell of 72 atoms whose images lie 9.7 Å apart. There, at one mean-value k-point, away from Γ, VASP relaxed 40 defect structures with PBEsol, and then, with r²SCAN, the best at each charge that the defect held. A relaxation stops, often at its first step in the second functional, once it is predicted to gain under 4 meV more in the first or 8 meV in the second, and that gain is counted. One that runs out of steps may have up to 50 meV left. The size correction (after Kumagai and Oba) uses a static permittivity of 6.9 to 9.5 by axis.", "Only the nearest neighbours are listed, so longer bonds may be left out.", "The remaining notes are on the crystal's structure and ground state.", "Pr is calculated as trivalent, with its 4f electrons held in the core, so their moment and levels are left out. Its PAW file is pslibrary's, regenerated with an added f projector that was set by agreement with VASP.", "Pr's filled 4f level can really lie above the anions' bands, and narrow the gap greatly.", "The gap in r²SCAN is usually too narrow, unless a real 4f level lies inside it."], "caution": "Some of these results are doubtful; see the notes after them.", "structure": {"cell": {"a": 6.611, "b": 7.158, "c": 7.382, "alpha": 80.85, "beta": 82.91, "gamma": 89.58}, "sites": [["Na", "2i", 0.0723, 0.1915, 0.2171], ["Pr", "2i", 0.3566, 0.694, 0.3009], ["Se", "2i", 0.1339, 0.3146, 0.7162], ["Se", "2i", 0.4274, 0.7856, 0.7883], ["O", "2i", 0.0058, 0.8534, 0.3381], ["O", "2i", 0.0327, 0.5161, 0.2613], ["O", "2i", 0.2575, 0.2443, 0.8932], ["O", "2i", 0.2725, 0.7972, 0.9784], ["O", "2i", 0.2859, 0.7865, 0.6201], ["O", "2i", 0.3213, 0.3871, 0.5481], ["O", "2i", 0.4096, 0.0356, 0.2593], ["O", "2i", 0.4358, 0.4052, 0.1812]], "relaxed_in": "r²SCAN", "starting_structure": "a calculated one from the Materials Project"}, "values": {"stable_charges": null, "transition_levels": null, "formation_energy_with_fermi_level_at_valence_band_top_eV": null, "formation_energy_with_fermi_level_in_mid_gap_eV": null}, "ground_state": {"method": "r²SCAN", "program": "our DFT code", "energy_above_hull_meV_per_atom": 0, "magnetic_order_without_4f_moments": "none"}, "notes_on_the_results": {"notes": ["The band edges are HSE06's, by our DFT code, 5.8 eV apart. Aligned by the mean electrostatic potential, HSE06's valence-band top lies 0.84 eV below r²SCAN's, and its conduction-band bottom 0.49 eV above r²SCAN's, whose gap is 4.45 eV with the supercell's settings. The 4f electrons of Pr are held in the core, so any band edge, level or trapping that they would bring is left out. Unless it is said below, a deep level stays put while those edges move, so its depth changes by that edge's shift.", "The defect's levels aren't settled, since at a charge of −4 the whole cell rearranged. Started from the same rearrangement, the perfect supercell gains nothing that matters in PBEsol, so the rearrangement is the defect's own, and reaches too far for this cell.", "The study goes on without counting those runs of the defect, so none of the numbers below is settled. As the Fermi level rises through the gap, the defect's charge goes from +2 to +1, then 0, then −2, then −4. (+2/+1) lies 1.15 eV above the valence-band top and 4.63 eV below the conduction-band bottom. (+1/0) lies 1.58 eV above the valence-band top and 4.20 eV below the conduction-band bottom. (0/−2) lies 2.91 eV above the valence-band top and 2.87 eV below the conduction-band bottom. It takes more than one electron at once (negative U), and there the charge −1 lies 0.16 eV higher with its hole self-trapped (and its self-interaction taken out). (−2/−4) lies 4.50 eV above the valence-band top and 1.28 eV below the conduction-band bottom. It takes more than one electron at once, but there the charge −3 lies 0.00 eV higher, so near that a negative U isn't shown.", "At a charge of +2, it has 6 O at 1.81 to 2.21 Å, where Pr had 9 O at 2.40 to 2.77 Å (of which 3 O are now 3.21 to 3.60 Å away), and lies 0.6 Å off the site, and 4 O atoms have moved 0.8 to 1.1 Å off their sites. At a charge of +1, with one unpaired electron and 87% of the atoms' spin on one V, it has 6 O at 1.86 to 2.19 Å, where Pr had 9 O at 2.40 to 2.77 Å (of which 3 O are now 3.23 to 3.64 Å away), and lies 0.6 Å off the site, and 3 O atoms have moved 0.8 to 1.0 Å off their sites. At a charge of 0, it has 5 O at 1.60 to 2.09 Å, where Pr had 9 O at 2.40 to 2.77 Å (of which 4 O are now 3.51 to 3.63 Å away), and lies 1.2 Å off the site, and 2 O atoms have moved 0.8 to 0.9 Å off their sites. At a charge of −2, it has 6 O at 1.60 to 2.36 Å, where Pr had 9 O at 2.40 to 2.77 Å (of which 3 O are now 3.52 to 3.85 Å away), and lies 1.0 Å off the site, and 2 O atoms have moved 1.6 to 2.0 Å off their sites. At a charge of −4, it has 5 O at 1.65 to 2.27 Å, where Pr had 9 O at 2.40 to 2.77 Å (of which 4 O are now 3.28 to 4.04 Å away), and lies 1.2 Å off the site, and 3 O atoms have moved 1.1 to 1.4 Å off their sites.", "Formation energy, not settled: 3.12 eV with the Fermi level in mid-gap (0.39 eV at the valence-band top and −5.17 eV at the conduction-band bottom), with chemical potentials, counted from the elements at 0 K, of −7.55 eV for V and −10.04 eV for Pr, in equilibrium with solid Na₂SeO₄ from the Materials Project, solid Pr₂(SeO₃)₃ from the Materials Project, solid SeO₂ from the Materials Project and solid NaVO₂(SeO₃) (structure by analogy). By these energies the crystal can't form from O₂ at 1000 K and 1 bar (−1.10 eV for O), so the growth that needs the least of that gas is taken, whether or not it is the best. Where the energy is below zero, the defect would form until it had moved the Fermi level. The competing phases have Pr only as trivalent, so a real phase with another valence could raise the defect's least cost.", "At a charge of −1 the defect can capture an electron from the conduction-band bottom, which frees 3.02 eV. Its luminescence isn't settled, since its levels aren't, so these numbers are only for information. The atoms then move, by 6.0 amu^½ Å in mass-weighted distance, and give 1.51 eV to phonons, so the emission peaks at 1.51 eV. Of that relaxation, 0.44 eV is the correction for the cell's size, mostly for the ions' polarisation beyond it. The motion and its forces are only those within the cell. By the forces that set off that motion, the phonons' mean energy is 63 meV, and so the Huang–Rhys factor is 24. That makes the band 0.73 eV wide at half its height in the cold, and 0.79 eV at 300 K. The two states' parabolas cross 0.38 eV up, which is the classical barrier to capture without light. Any error in HSE06's gap passes into these energies. This capture is at the level (−1/−2), 2.76 eV above the valence-band top and 3.02 eV below the conduction-band bottom. That isn't among the levels above, since the state at a charge of −1 misses being stable by 0.16 eV where it comes nearest. In that state the hole traps itself. 26% of its orbital is on one Se, with 57% in all on four O and 6% on one V nearby. The Se's 3 bonds to O, of 1.71 Å, shorten by 0.04 Å. At one O, the angle between its two bonds closes from 115° to 92°. Of the atoms that hold it, two O close from 4.15 to 3.44 Å.", "At a charge of +2, 0, −2 and −4 at least one starting structure didn't settle, or rearranged the whole cell, and is left out. Where V has a partly filled d or f shell, its levels are less sure, since r²SCAN misplaces such a shell.", "These further numbers aren't settled. Another state at a charge of −4 isn't counted, since the whole cell rearranged. If it is counted, then by r²SCAN's own states, at +3, +2, +1, 0, −1, −2, −3 and −4, without the trapped one, (−2/−4) lies 1.51 eV below the conduction-band bottom."]}, "run_times": {"this_property": ["Our DFT code, r²SCAN single point (24 atoms, 36 k-points): 24 s on 4 vCPUs (AMD EPYC).", "Our DFT code, HSE06 single point (24 atoms, 16 k-points): 1.8 min on 16 vCPUs (AMD EPYC).", "Our DFT code, r²SCAN single point with band energies (24 atoms, 60 k-points, bands at 4 k-points): 10 s on 16 vCPUs (AMD EPYC).", "Our DFT code, r²SCAN DFPT Γ-point phonons, permittivity and Born charges with their ground state (24 atoms, 36 k-points, 4×4×4 k-mesh for the field's response in a reduced basis): 30 min on 16 vCPUs (AMD EPYC).", "pydefect, finite-size charge corrections, 49 runs: 2 to 4 s each on 4 vCPUs, summing to 2.3 min.", "Its runs, timed or not, include those on the perfect crystal, and any on an element, but not those behind its hull of competing phases."]}}